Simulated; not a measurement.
{"material": "amorphous SiO₂/largely crystalline HfO₂ with an oxide layer of 75% Ca and 25% Sr", "family": "dipole layers between amorphous silica and largely crystalline hafnia", "design": {"dopant": "Sr", "codopant": "Ca", "share": 75}, "added_cations_1e14_per_cm2": {"Ca": 5.44, "Sr": 1.81}, "method": "Learned potentials made this structure. NEP89 quenched the two films, and PET-MAD relaxed them, and then, with every mass set to 25 u, melted the middle of the stack at 5000 K, held it at 3200 K for 4.5 ps, cooled it to 1400 K in 9 ps and then to 100 K, and relaxed it. r²SCAN at 500 eV (PAW, Γ point, dipole correction) then relaxed it for up to 12 steps, towards 0.12 eV/Å. Atoms tagged 0 stayed where the potentials put them, and those tagged 2 moved as one body. The undoped stacks' and crystalline oxides' values were calculated beforehand in the DFT code, with the same PAW files. A threshold shift is the vacuum step of a blank, which is the same stack with a layer of HfO₂, less this stack's.", "check_against_measurements": "This method missed its check: for six elements, differences between mean shifts were 0.32 V off, where 0.25 was allowed and predicting no change gives 0.44. That supports a large change's direction, and not its size. The other quantities are unchecked. No measured shift was compared for Ca. Measured with Sr alone, in other stacks: the most negative of five caps of unknown dose (Kirsch et al., Applied Physics Letters, 2008), whose shifts were 0.25 to 0.6 V in size (Sivasubramani et al., VLSI Symposium 2007).", "limits": "There is no silicon channel, gate metal or fixed charge, and the layer was put at the interface by hand. The potentials have no explicit long-range electrostatics. PET-MAD's energies favour large dipoles more than r²SCAN's do, so it probably exaggerates differences between layers. The slab's free faces can set its gap. The melt's height is fixed by an assumed volume for each oxide, which the added thickness mostly repeats.", "note": "This is one small glass. Its step scatters from glass to glass by 0.6 to 1.2 V, depending on the layer, so only the mean of many is a prediction. A state's shares are as the DFT code divides it among the atoms, and another division would give other shares.", "zero_of_the_shifts": "The blank only adds HfO₂ to HfO₂, which should shift nothing, yet its vacuum step lies 0.26 ± 0.05 V from that of the stack with no layer, for an unknown cause. So the zero of these shifts is unsure by about that much, and those from the blank were mostly more negative than the measured ones.", "threshold_shift_of_all_cells_V": {"mean": -0.994, "standard_error": 0.088, "cells": 128, "mean_from_the_stack_with_no_layer": -0.729}, "r2SCAN": {"vacuum_step_hafnia_less_silica_eV": 0.056, "slab_gap_eV": 3.926, "highest_filled_state_shares": {"O": 0.95, "Si": 0.0, "Hf": 0.05, "Ca": 0.0, "Sr": 0.0}, "lowest_empty_state_shares": {"O": 0.64, "Si": 0.12, "Hf": 0.08, "Ca": 0.13, "Sr": 0.03}, "threshold_shift_V": -1.439, "largest_force_left_eV_per_angstrom": 0.102, "dopants": {"Ca": {"effective_coordination_number": 5.61, "oxygen_bond_angstrom": 2.381, "share_of_its_oxygens_on_Si": 0.53, "share_of_its_oxygens_on_Hf": 0.56}, "Sr": {"effective_coordination_number": 4.79, "oxygen_bond_angstrom": 2.425, "share_of_its_oxygens_on_Si": 0.6, "share_of_its_oxygens_on_Hf": 0.6}}, "Si_O_Si_bridges": 43, "oxygens_on_one_Si": 11, "O_O_bonds": 0}, "structure_from_the_learned_potentials": {"cell_angstrom": [10.5, 10.5, 29.0], "elements": "O O O O O O O O Si O Si O O O Si O Si O O Si O Si O O Si Si Si O O O Si O O O Si O Si O O O Si O O O O O O O O Si Si Si Si O Si O O O O Si O O Si O Si O Si O O O Si Si Hf O O Hf Hf O O O O Hf O O O O O Hf O Hf O O O O Hf O O Hf O Hf O Hf O O O O O O Hf O O O O Hf Hf Hf O Hf O O Hf O O O Hf O Hf O O O Hf Hf O O Hf O Hf O O O Hf O Hf O Ca Ca Ca Sr O O O O Ca O O Ca O O Ca Sr", "tags": "0010101011011011001010000001111001010101011010001010001011110011101010112121222212122121111211212112121222112222121121221121221221221121111212111111111111111111", "positions_angstrom": [[5.346, 7.885, 5.664], [6.791, 5.822, 6.064], [6.189, 4.071, 15.247], [0.037, 2.566, 6.88], [6.541, 8.35, 14.286], [3.437, 4.273, 8.299], [8.916, 5.715, 12.252], [1.665, 0.792, 5.911], [0.31, 8.83, 14.932], [6.136, 0.617, 10.244], [1.586, 2.216, 6.674], [7.377, 4.815, 10.286], [0.091, 8.961, 10.987], [2.336, 8.826, 7.41], [7.268, 10.177, 9.508], [1.902, 3.257, 10.334], [7.77, 0.373, 6.512], [4.191, 5.452, 6.04], [3.034, 4.516, 12.491], [1.474, 7.513, 7.886], [5.199, 1.621, 12.351], [8.383, 5.905, 6.334], [7.542, 0.557, 8.108], [5.347, 9.317, 7.86], [9.937, 8.491, 6.124], [5.214, 8.133, 8.975], [2.143, 9.734, 6.049], [0.355, 3.942, 12.261], [7.597, 3.755, 17.475], [4.083, 8.055, 10.051], [9.367, 9.574, 11.952], [5.153, 6.782, 8.059], [8.458, 3.424, 8.199], [3.42, 9.644, 14.047], [2.932, 2.97, 9.114], [3.626, 10.484, 11.047], [5.375, 6.476, 6.462], [7.545, 0.795, 17.685], [8.534, 5.994, 7.959], [2.451, 8.37, 11.868], [9.028, 3.075, 6.701], [6.45, 6.436, 12.29], [9.906, 4.926, 9.938], [8.937, 9.77, 6.213], [0.802, 6.423, 11.699], [9.098, 7.178, 5.587], [3.725, 9.862, 5.608], [1.899, 6.135, 7.107], [8.529, 10.348, 10.499], [8.52, 4.809, 9.069], [7.376, 3.295, 14.492], [2.922, 4.879, 6.868], [5.168, 9.394, 6.232], [10.449, 7.977, 7.578], [6.647, 8.005, 12.742], [0.84, 8.941, 5.345], [6.694, 8.608, 9.614], [2.02, 2.163, 12.93], [9.641, 0.558, 12.594], [1.964, 3.487, 11.965], [6.382, 10.398, 5.798], [2.355, 1.893, 8.06], [1.198, 7.788, 10.973], [4.216, 2.299, 9.86], [4.754, 1.185, 10.885], [8.192, 1.866, 6.004], [3.904, 8.916, 11.404], [2.261, 3.598, 6.076], [1.604, 7.362, 9.475], [8.988, 4.465, 5.849], [10.256, 5.248, 11.496], [7.426, 5.213, 11.897], [3.797, 2.448, 23.23], [6.395, 9.054, 17.768], [2.508, 4.201, 23.6], [3.005, 9.44, 15.926], [1.132, 4.2, 22.13], [0.01, 9.45, 21.834], [7.789, 5.943, 21.64], [7.784, 9.445, 21.639], [5.376, 2.539, 18.049], [3.794, 9.448, 23.231], [6.369, 6.203, 17.586], [5.263, 5.949, 21.832], [4.948, 7.698, 23.651], [4.208, 5.428, 18.604], [2.536, 9.448, 21.648], [2.256, 5.856, 15.958], [9.763, 8.648, 16.165], [0.306, 2.431, 19.479], [6.577, 4.096, 20.017], [7.754, 7.697, 23.592], [9.209, 1.201, 19.552], [3.792, 4.636, 16.018], [1.131, 7.701, 22.132], [9.403, 6.138, 17.51], [2.503, 0.698, 23.602], [2.424, 9.442, 19.535], [1.095, 7.648, 19.877], [3.8, 5.948, 23.228], [1.498, 9.262, 17.693], [6.383, 4.2, 22.125], [3.597, 7.68, 19.728], [10.194, 7.701, 23.655], [4.95, 4.199, 23.653], [2.506, 7.701, 23.604], [4.037, 9.967, 18.582], [1.404, 4.184, 19.97], [9.042, 9.448, 23.223], [2.54, 5.952, 21.647], [0.012, 2.45, 21.834], [5.258, 9.45, 21.835], [5.318, 8.822, 12.165], [9.044, 2.449, 23.224], [7.543, 2.507, 19.26], [9.531, 4.153, 17.07], [4.946, 0.7, 23.655], [5.516, 0.587, 17.767], [7.752, 0.701, 23.588], [10.193, 0.699, 23.652], [0.171, 7.705, 17.977], [1.505, 7.716, 15.269], [7.755, 4.202, 23.601], [6.569, 7.814, 19.952], [6.376, 0.7, 22.123], [7.786, 2.457, 21.64], [7.566, 9.56, 19.479], [0.015, 5.951, 21.839], [10.197, 4.198, 23.654], [1.375, 0.682, 19.935], [1.129, 0.7, 22.13], [9.044, 5.947, 23.226], [6.421, 0.713, 19.947], [8.026, 8.633, 12.196], [6.378, 7.7, 22.122], [3.877, 7.748, 16.628], [2.563, 5.862, 19.575], [9.243, 8.83, 18.763], [10.265, 8.764, 13.435], [2.538, 2.446, 21.648], [5.044, 7.576, 18.343], [5.26, 2.45, 21.835], [5.497, 4.38, 17.258], [0.171, 2.441, 17.428], [9.767, 0.275, 17.358], [1.63, 10.455, 12.855], [0.292, 2.74, 14.364], [4.243, 3.225, 13.996], [9.311, 3.822, 19.214], [1.619, 6.174, 17.779], [8.852, 3.645, 15.081], [7.153, 1.73, 14.24], [5.531, 10.46, 14.11], [7.228, 3.869, 12.823], [1.052, 10.293, 15.194], [7.679, 1.609, 11.958], [0.792, 4.599, 15.655], [4.487, 0.403, 16.067], [7.883, 5.78, 19.413], [7.656, 7.516, 16.121]]}, "structure_after_r2SCAN": {"cell_angstrom": [10.5, 10.5, 29.0], "elements": "O O O O O O O O Si O Si O O O Si O Si O O Si O Si O O Si Si Si O O O Si O O O Si O Si O O O Si O O O O O O O O Si Si Si Si O Si O O O O Si O O Si O Si O Si O O O Si Si Hf O O Hf Hf O O O O Hf O O O O O Hf O Hf O O O O Hf O O Hf O Hf O Hf O O O O O O Hf O O O O Hf Hf Hf O Hf O O Hf O O O Hf O Hf O O O Hf Hf O O Hf O Hf O O O Hf O Hf O Ca Ca Ca Sr O O O O Ca O O Ca O O Ca Sr", "tags": "0010101011011011001010000001111001010101011010001010001011110011101010112121222212122121111211212112121222112222121121221121221221221121111212111111111111111111", "positions_angstrom": [[5.346, 7.885, 5.664], [6.791, 5.822, 6.064], [6.049, 4.137, 15.123], [0.037, 2.566, 6.88], [6.404, 8.412, 14.201], [3.437, 4.273, 8.299], [8.826, 5.754, 12.219], [1.665, 0.792, 5.911], [0.151, 9.007, 14.778], [6.08, 0.592, 10.202], [1.586, 2.216, 6.674], [7.34, 4.848, 10.228], [0.011, 8.989, 10.863], [2.336, 8.826, 7.41], [7.23, 10.174, 9.489], [1.858, 3.214, 10.302], [7.77, 0.373, 6.512], [4.191, 5.452, 6.04], [2.96, 4.585, 12.368], [1.474, 7.513, 7.886], [5.138, 1.645, 12.302], [8.383, 5.905, 6.334], [7.542, 0.557, 8.108], [5.347, 9.317, 7.86], [9.937, 8.491, 6.124], [5.214, 8.133, 8.975], [2.143, 9.734, 6.049], [0.283, 3.98, 12.229], [7.38, 3.952, 17.319], [4.042, 8.097, 10.005], [9.31, 9.626, 11.876], [5.153, 6.782, 8.059], [8.458, 3.424, 8.199], [3.288, 9.724, 13.928], [2.932, 2.97, 9.114], [3.544, 10.534, 10.956], [5.375, 6.476, 6.462], [7.28, 0.99, 17.51], [8.534, 5.994, 7.959], [2.369, 8.425, 11.801], [9.028, 3.075, 6.701], [6.375, 6.508, 12.182], [9.888, 4.951, 9.937], [8.937, 9.77, 6.213], [0.71, 6.489, 11.703], [9.098, 7.178, 5.587], [3.725, 9.862, 5.608], [1.899, 6.135, 7.107], [8.493, 10.38, 10.448], [8.52, 4.809, 9.069], [7.252, 3.363, 14.399], [2.922, 4.879, 6.868], [5.168, 9.394, 6.232], [10.449, 7.977, 7.578], [6.563, 8.071, 12.664], [0.84, 8.941, 5.345], [6.694, 8.589, 9.598], [1.953, 2.247, 12.928], [9.596, 0.63, 12.489], [1.88, 3.534, 11.922], [6.382, 10.398, 5.798], [2.355, 1.893, 8.06], [1.118, 7.822, 10.933], [4.238, 2.34, 9.826], [4.717, 1.195, 10.842], [8.192, 1.866, 6.004], [3.819, 8.97, 11.352], [2.261, 3.598, 6.076], [1.58, 7.338, 9.467], [8.988, 4.465, 5.849], [10.184, 5.296, 11.503], [7.34, 5.262, 11.832], [3.479, 2.639, 23.031], [6.09, 9.268, 17.607], [2.19, 4.392, 23.401], [2.819, 9.637, 15.811], [0.813, 4.391, 21.931], [-0.309, 9.642, 21.635], [7.471, 6.135, 21.44], [7.465, 9.636, 21.44], [5.125, 2.735, 17.9], [3.475, 9.639, 23.032], [6.136, 6.389, 17.452], [4.944, 6.14, 21.633], [4.63, 7.89, 23.452], [3.946, 5.609, 18.43], [2.217, 9.64, 21.448], [2.097, 6.045, 15.802], [9.558, 8.873, 15.962], [0.065, 2.602, 19.304], [6.301, 4.298, 19.8], [7.435, 7.888, 23.393], [8.941, 1.359, 19.374], [3.643, 4.829, 15.835], [0.812, 7.892, 21.933], [9.182, 6.31, 17.33], [2.184, 0.89, 23.403], [2.145, 9.631, 19.345], [0.793, 7.852, 19.684], [3.481, 6.139, 23.029], [1.237, 9.45, 17.504], [6.064, 4.391, 21.926], [3.307, 7.875, 19.534], [9.876, 7.892, 23.456], [4.631, 4.39, 23.454], [2.187, 7.892, 23.404], [3.705, 10.189, 18.317], [1.124, 4.376, 19.757], [8.724, 9.639, 23.024], [2.221, 6.143, 21.448], [-0.307, 2.642, 21.635], [4.94, 9.642, 21.636], [5.243, 8.901, 12.085], [8.726, 2.641, 23.025], [7.28, 2.691, 19.092], [9.319, 4.332, 16.921], [4.627, 0.891, 23.456], [5.25, 0.797, 17.6], [7.434, 0.892, 23.389], [9.874, 0.891, 23.453], [-0.061, 7.889, 17.789], [1.312, 7.893, 15.144], [7.437, 4.393, 23.402], [6.283, 8.008, 19.764], [6.057, 0.892, 21.924], [7.468, 2.649, 21.441], [7.298, 9.757, 19.304], [-0.304, 6.143, 21.64], [9.878, 4.389, 23.455], [1.086, 0.851, 19.738], [0.81, 0.891, 21.931], [8.725, 6.139, 23.027], [6.126, 0.896, 19.753], [7.935, 8.719, 12.141], [6.06, 7.891, 21.923], [3.653, 7.916, 16.458], [2.297, 6.039, 19.388], [8.917, 8.966, 18.509], [10.17, 8.845, 13.269], [2.219, 2.638, 21.449], [4.791, 7.736, 18.196], [4.941, 2.642, 21.635], [5.293, 4.562, 17.117], [-0.044, 2.594, 17.239], [9.476, 0.462, 17.204], [1.538, 10.574, 12.695], [0.256, 2.786, 14.453], [4.124, 3.29, 13.931], [9.068, 3.979, 19.05], [1.396, 6.387, 17.598], [8.729, 3.737, 14.962], [7.088, 1.784, 14.163], [5.415, 10.524, 14.028], [7.111, 3.916, 12.733], [0.902, 10.473, 14.999], [7.647, 1.656, 11.921], [0.641, 4.773, 15.544], [4.262, 0.648, 15.864], [7.657, 5.961, 19.243], [7.469, 7.75, 16.097]]}, "run_times": ["melt and quench of 2 cells with the learned potential PET-MAD, 64 runs (160 atoms): 1,913 to 5,039 s each on 4 vCPUs (AMD EPYC, Intel Xeon).", "r²SCAN relaxation, 128 runs (160 atoms): 140 to 830 s each on 16 vCPUs (AMD EPYC, Intel Xeon).", "HSE06 single point, 4 runs (160 atoms): 437 to 638 s each on 16 vCPUs (AMD EPYC)."]}